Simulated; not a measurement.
{"formula": "YScAg2Ge2", "space_group": "P3m1", "property": "Bader charges", "method": {"name": "r²SCAN, with Bader's analysis of the density", "program": "our DFT code", "known_error": "In our tests on over 100 crystals, our DFT code's and VASP's mean charges of an element differed by 0.01 e in the median, and by about 0.3 e at most, in perchlorates, where our DFT code's match a calculation with all the electrons."}, "notes": ["Sites are numbered by element in the order of the structure's list, and are given only where an element's atoms differ by 0.05 e or more.", "A Bader charge is not an oxidation state: in a salt it's usually smaller, and in an alloy it also counts how the atoms share the space.", "Our own script averages the atoms' charges, and gives any maximum of the density on a bond between two like atoms of a non-metal or metalloid to those atoms.", "Electrons between the atoms, as in an electride, count as an atom's unless the density has a maximum there."], "structure": {"cell": {"a": 4.405, "c": 7.11}, "sites": [["Y", "1a", 0, 0, 0], ["Sc", "1a", 0, 0, 0.4994], ["Ag", "1b", "1/3", "2/3", 0.3055], ["Ag", "1c", "2/3", "1/3", 0.7718], ["Ge", "1b", "1/3", "2/3", 0.6935], ["Ge", "1c", "2/3", "1/3", 0.2104]], "relaxed_in": "r²SCAN", "starting_structure": "a calculated one from the Open Quantum Materials Database"}, "values": {"mean_charges_e": {"Y": 1.7, "Sc": 1.59, "Ag": -0.7, "Ge": -0.95}, "charges_of_unlike_sites_e": {"Ge1": -0.91, "Ge2": -0.99}, "mean_basin_volumes_Å3": {"Y": 15.9, "Sc": 12.0, "Ag": 22.0, "Ge": 23.8}}, "ground_state": {"method": "r²SCAN", "program": "our DFT code", "energy_above_hull_meV_per_atom": 58, "magnetic_order": "none"}, "run_times": {"this_property": ["Our DFT code, r²SCAN single point with Bader charges (6 atoms, 847 k-points): 26 s on 4 vCPUs (AMD EPYC)."]}}